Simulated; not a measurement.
{"formula": "AlAs", "space_group": "F-43m", "property": "point defect", "of": {"defect": "Se on As's site"}, "method": {"name": "r²SCAN supercell at one k-point, searched from several starting structures in PBEsol, corrected for its size, and set against HSE06's band edges, with the energies of the states that are stable or nearly so from a larger supercell of 128 atoms", "program": "VASP 6.6.1, with our DFT code for the band edges and the permittivity, and pydefect 0.10.1 for the correction", "known_error": "Twenty donors' levels were 0.15 eV from measured ones on average, but the seven deeper than 0.1 eV were 0.4 off and the worst 1.4; formation energies were 0.5 eV off for Schottky and Frenkel pairs, nearly all in halides, and a like calculation of neutral oxygen vacancies was 0.8 eV off; those tests had no larger supercell."}, "notes": ["Charges from +1 to −1 were calculated, in a supercell of 54 atoms whose images lie 12.0 Å apart. There, at one mean-value k-point, away from Γ, VASP relaxed nine defect structures with PBEsol, and then, with r²SCAN, the best at each charge that the defect held. A relaxation stops, often at its first step in the second functional, once it is predicted to gain under 4 meV more in the first or 8 meV in the second, and that gain is counted. One that runs out of steps may have up to 50 meV left. The size correction (after Kumagai and Oba) uses a static permittivity of 10.2.", "A DX centre isn't ruled out, since the search has missed that deep state of charge −1 in other such donors. Only the nearest neighbours are listed, so longer bonds may be left out.", "The remaining notes are on the crystal's structure and ground state.", "The gap in r²SCAN is typically 20 to 30% too narrow, by our tests."], "structure": {"cell": {"a": 5.678}, "sites": [["Al", "4a", 0, 0, 0], ["As", "4c", 0.25, 0.25, 0.25]], "relaxed_in": "r²SCAN", "starting_structure": "a measured one from the Crystallography Open Database"}, "values": {"host_band_gap_eV": 2.09, "stable_charges": [1, 0], "further_charges_may_be_stable": true, "transition_levels": [{"charges": "+1/0", "above_valence_band_eV": 2.05, "below_conduction_band_eV": 0.04, "kind": "shallow donor"}], "formation_energy_with_fermi_level_at_valence_band_top_eV": {"+1": -0.96, "0": 1.09, "-1": 3.66}, "formation_energy_with_fermi_level_in_mid_gap_eV": 0.08, "growth_for_these_energies": {"favours_the_defect": "most", "chemical_potentials_from_elements_at_0_K_eV": {"Se": -1.68, "As": -1.25}, "in_equilibrium_with": ["elemental Al", "solid Al₇Se₁₀ (structure by analogy)"]}}, "ground_state": {"method": "r²SCAN", "program": "our DFT code", "energy_above_hull_meV_per_atom": 0, "magnetic_order": "none"}, "notes_on_the_results": {"notes": ["Aligned by the mean electrostatic potential, HSE06's valence-band top lies 0.24 eV below r²SCAN's, and its conduction-band bottom 0.05 eV above r²SCAN's, whose gap is 1.81 eV with the supercell's settings. Unless it is said below, a deep level stays put while those edges move, so its depth changes by that edge's shift.", "With r²SCAN, VASP also relaxed the states that are stable or nearly so in a larger supercell, of 128 atoms whose images lie 16.1 Å apart, and corrected them likewise. That changed their energies by 0.00 eV at +1 and −0.14 eV at 0. The results include those changes, while the structures and any other state's energy are the first cell's. Counting from the valence-band top, the first cell alone gave (+1/0) shallow, about 0.043 eV from the conduction-band bottom by a hydrogen-like model.", "The level (+1/0) is shallow: no deeper state of its electron was found by a search that began in PBEsol, and a hydrogen-like model with a calculated band mass of 0.33 free-electron masses binds it by roughly 0.043 eV. No negative state was found to be stable in the gap (though the crossing (+1/−1) lies only 0.22 eV inside the conduction band).", "At a charge of +1, it has 4 Al at 2.55 Å, where As had 4 Al at 2.46 Å.", "At a charge of −1 it or the atoms near it can rearrange, but the best such structure that was found misses being stable by 0.48 eV where it comes nearest: it has 3 Al at 2.48 Å, where As had 4 Al at 2.46 Å, and one Al atom has moved 1.3 Å away from the defect's site.", "With the Fermi level less than 0.96 eV above the valence-band top its energy is below zero, so it would form until it had pushed the Fermi level back."]}, "run_times": {"this_property": ["Our DFT code, r²SCAN single point (2 atoms, 6×6×6 k-mesh): 4 s on 4 vCPUs (AMD EPYC).", "Our DFT code, HSE06 single point with band energies (2 atoms, 6×6×6 k-mesh, bands at 1 k-point): 5 s on 16 vCPUs (AMD EPYC).", "Our DFT code, r²SCAN single point with band energies (2 atoms, 7×7×7 k-mesh, bands at 4 k-points): 5 s on 4 vCPUs (AMD EPYC).", "Our DFT code, r²SCAN DFPT Γ-point phonons, permittivity and Born charges with their ground state (2 atoms, 7×7×7 k-mesh, 7×7×7 k-mesh for the density and further k-points of its own for the field's response): 6 s on 4 vCPUs (AMD EPYC).", "pydefect, finite-size charge corrections, 9 runs: 2 s each on 4 vCPUs (Intel Xeon), summing to 18 s.", "Its runs, timed or not, include those on the perfect crystal, and any on an element, but not those behind its hull of competing phases."]}}